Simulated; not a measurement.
{"step": "Ta((CH3)3CNH)(NH3)* → Ta((CH3)3CN)(NH3)* + H*", "face": "ε-TaN(10-11)", "about": "Part of a network of reactions for the thermal atomic layer deposition of TaN on itself. The slab was cut from the crystal at rev-vdW-DF2's lattice (a = 5.210, c = 2.913 Å), and is 9.2 Å thick, with its lowest 58% of atoms held and N outermost. In rev-vdW-DF2 it had the lowest surface energy of 12 endings with the film's own formula, of 4 low-index faces that aren't polar, each in its smallest cell. In rev-vdW-DF2's tests of this slab with Cl, CO and an adatom, a finer k-mesh than the energies' moved an energy of adsorption by up to 0.02 eV (0.7%), a wider cell (where the site was the same) by 0.006 eV (0.3%), and more held layers by 0.03 eV (1.1%), where the percentages are of those energies' mean size. Vibrations are taken on a rigid slab, so by the reduced mass the stretch of a bond to one of its N, other than H's, can be a quarter or more too low. The film is taken to be this form of the crystal, though it may grow in another, or be amorphous.", "method": "Plane-wave PAW DFT in our DFT code. rev-vdW-DF2 made the structures and vibrations, from starts that learned potentials proposed, and r²SCAN+rVV10, optB88-vdW and RPBE are single points on those structures. optB88-vdW is close kin to rev-vdW-DF2, so their agreement shows little, and RPBE has no dispersion, so it binds large fragments too weakly. A star marks what is adsorbed. Each fragment is alone in its cell on a clean face, where a film that grows is crowded and rough. Energies are electronic, with no zero-point energy unless they say so. The slab is Ta48N48, with its lowest 56 atoms held, in a cell of 1.12 nm² by 27.5 Å, with a dipole correction. Its k-mesh is 2×2 shifted for structures and 3×3 shifted for energies, which are extrapolated from a Gaussian smearing of 0.2 eV. Each energy had a search for lower electronic states. rev-vdW-DF2's also tested for a magnet, and the other methods have spin only where it found one. Wavenumbers are with the slab held still, so by the reduced mass the stretch of a bond to one of its atoms is too low, by up to about half where that atom is much the lighter. Reactants and products are each at their lowest found, and apart, from runs that aren't among those timed here. Atoms count as bonded within 1.22 times the sum of their covalent radii plus 0.1 Å, and hollows of different stacking aren't told apart.", "search": "The learned potential PET-MAD began 18 scans and 40 guesses with the bonds half made, and refined the lowest, which it also tried at 24 other places. Another learned potential climbed from 32 copies of the lowest tops. DFT tried 4 of the lowest paths, and a lower one may exist. Moves between sites and conformers are taken to be faster than the step. One calculator jumped between all these structures, which is the likely cause of any warning on its trajectory's energy.", "known_errors": ["Against 15 barriers of small molecules on Ru, Rh, Ir and NiAl, derived from measurements (three are those of functionals that match molecular beams, one of them RPBE), the mean absolute error was 0.41 eV (46% of the mean size) in rev-vdW-DF2, 0.50 (55%) in r²SCAN+rVV10, 0.35 (39%) in optB88-vdW and 0.16 (18%) in RPBE. On average rev-vdW-DF2 put the 7 from the gas 0.56 eV (77%) too low, the 5 splittings on the surface 0.29 eV (31%) too low and the 3 recombinations 0.28 eV (22%) too high. In rev-vdW-DF2, 29 differences between them of over 0.2 eV (0.87 on average) were 58% off, and 86% had the right sign. So rev-vdW-DF2 missed our pass mark (0.2 eV and 25%, with differences under 50% off and 85% right in sign). RPBE met it. Trends between faces are barely tested. No measured case had a halogen, a precursor or a large ligand, or was on Mo or a silicide.", "In all 26 whole reactions that were checked against tabulated enthalpies (of metal halides, carbonyls and RuO₄), all four methods put the way from the gaseous precursor to the film too far uphill, by a mean 1.6 to 1.9 eV a molecule (47% to 57% of the mean size). Their spread doesn't show this error, and how it's shared among the steps is unknown.", "A random 162 steps were searched again on PET-MAD alone, about three times as hard and from another seed. In rev-vdW-DF2 its top was over 0.1 eV lower (about 14% of a typical barrier) in 24, and that much higher in 11. Only 10 of the lower ones were converged saddles that lead to the products, and those were at most 0.5 eV lower.", "As a test of the program alone, VASP made r²SCAN+rVV10 single points on the same structures for 1099 steps of smaller fragments without spin. Its barriers differed from our DFT code's by a mean 0.004 eV (0.6% of their mean size), and by at most 0.03."], "outcome": "The top is a saddle that was converged on DFT's forces, with a negative curvature along its mode. DFT relaxations from its two sides gave the structures before and after it. Those could stop at 0.05 eV/Å, so either may be a shelf and no true minimum.", "top_above_the_reactants_eV": {"rev-vdW-DF2": 0.75, "r²SCAN+rVV10": 0.82, "optB88-vdW": 0.74, "RPBE": 0.34, "range": "0.48 eV, 72% of their mean size (0.08 eV without RPBE)"}, "reaction_energy_eV": {"rev-vdW-DF2": -0.87, "r²SCAN+rVV10": -0.91, "optB88-vdW": -0.89, "RPBE": -0.75, "range": "0.16 eV, 19% of their mean size (0.04 eV without RPBE)", "signs": "agree"}, "rates": {"about": "By transition-state theory, at kT/h over the highest in free energy of the top and the two sides, with no tunnelling, diffusion or count of equivalent paths. Where two fragments meet, a constant is per site, and is to be multiplied by both coverages. The adsorbate's atoms vibrate harmonically on a rigid slab, with imaginary modes and those under 50 cm⁻¹ raised to that, which understates the entropy of what is loosely bound.", "°C": [200, 300, 400], "forward": {"rev-vdW-DF2_zero_point_change_to_the_top_eV": -0.12, "rev-vdW-DF2_prefactor_over_the_top_at_300_°C_per_s": "1.6e+13", "log10_rate_constant_per_s": {"rev-vdW-DF2": [6.5, 7.7, 8.6], "r²SCAN+rVV10": [5.7, 7.1, 8.1], "optB88-vdW": [6.5, 7.8, 8.6], "RPBE": [10.8, 11.3, 11.6], "range": [5.1, 4.2, 3.5], "range_without_RPBE": [0.8, 0.7, 0.5]}}, "backward": {"rev-vdW-DF2_zero_point_change_to_the_top_eV": 0.0, "rev-vdW-DF2_prefactor_over_the_top_at_300_°C_per_s": "1.8e+13", "log10_rate_constant_per_s": {"rev-vdW-DF2": [-4.0, -1.0, 1.2], "r²SCAN+rVV10": [-5.2, -2.0, 0.3], "optB88-vdW": [-4.2, -1.1, 1.0], "RPBE": [1.6, 3.7, 5.2], "range": [6.8, 5.7, 4.9], "range_without_RPBE": [1.2, 1.0, 0.9]}}}, "in_rev-vdW-DF2": {"apart": {"Ta((CH3)3CNH)(NH3)*": "Ta to 2 N and 4 Ta; H to 1 Ta; N to 1 Ta", "Ta((CH3)3CN)(NH3)*": "Ta to 2 N and 4 Ta; H to 1 Ta; N to 1 Ta", "H*": "H to 2 Ta"}, "along_the_path": {"before": {"eV_against_the_top_on_the_structures_mesh": -0.5, "parting_N15–H16_Å": 1.03, "bonded": "Ta to 2 N and 4 Ta"}, "top": {"eV_against_the_top_on_the_structures_mesh": 0.0, "parting_N15–H16_Å": 1.35, "bonded": "Ta to 2 N and 4 Ta"}, "after": {"eV_against_the_top_on_the_structures_mesh": -1.24, "parting_N15–H16_Å": 2.67, "bonded": "Ta to 2 N and 3 Ta; H to 1 Ta"}}, "at_the_top": {"bonds_to_the_slab_Å": {"Ta1–N(s)": [2.06, 2.23], "Ta1–Ta(s)": [2.85, 3.04, 3.1, 3.6]}, "own_bonds_Å": {"C2–C6": 1.54, "C6–C7": 1.54, "C6–C11": 1.54, "Ta1–N15": 1.87, "C6–N15": 1.45, "Ta1–H16": 1.85, "N15–H16": 1.35, "Ta1–N17": 2.32}, "bader_charge_e": 0.85, "bader_charges_e": {"Ta1": 1.55, "C2": 0.01, "C6": 0.39, "C7": 0.03, "C11": 0.02, "N15": -1.13, "N17": -1.14}, "work_function_eV": {"clean": 4.28, "with_it": 3.33}, "d_band_centre_of_the_bonded_atoms_when_clean_eV": 0.95, "largest_move_of_a_slab_atom_Å": 0.15, "wavenumbers_cm-1": "1109i 34 43 58 72 89 134 142 152 177 199 220 224 266 276 281 346 349 359 471 537 551 557 580 647 791 891 905 937 1012 1018 1093 1192 1202 1207 1211 1334 1342 1369 1417 1426 1430 1440 1445 1460 1571 1590 1831 2911 2932 2940 2979 2999 3002 3008 3014 3018 3214 3340 3404", "structure_Å": "Ta1 0.00 0.00 1.16; C2 1.33 -3.31 2.85; H3 2.02 -3.23 1.99; H4 1.72 -4.07 3.55; H5 0.34 -3.65 2.48; C6 1.20 -1.94 3.54; C7 0.25 -2.05 4.74; H8 0.15 -1.08 5.24; H9 -0.75 -2.37 4.40; H10 0.63 -2.78 5.47; C11 2.59 -1.46 4.00; H12 2.52 -0.48 4.48; H13 3.03 -2.17 4.72; H14 3.27 -1.38 3.14; N15 0.62 -0.98 2.62; H16 1.63 -0.61 1.79; N17 0.10 2.04 2.24; H18 1.07 2.39 2.28; H19 -0.47 2.80 1.83; H20 -0.22 1.89 3.20; Ta(s) -1.79 0.36 -1.27; Ta(s) 0.17 2.94 -0.92; Ta(s) 0.20 -2.31 -0.90; N(s) 0.25 0.90 -0.87; Ta(s) 2.33 0.25 -0.46; N(s) -1.29 -1.23 0.12"}}, "run_times": ["a search for a fragment's poses with the learned potential PET-MAD (116 atoms): 1,375 s on 16 vCPUs (Intel Xeon).", "a search for a step's saddles with the learned potential PET-MAD (116 atoms): 816 s on 16 vCPUs (Intel Xeon).", "rev-vdW-DF2 search for a saddle and its ends in our DFT code, with the learned potential PET-MAD choosing the steps, 2 runs (116 atoms): 662 to 3,209 s each on 16 vCPUs (AMD EPYC, Intel Xeon).", "rev-vdW-DF2 relaxation of a slab in our DFT code (96 atoms): 72 s on 16 vCPUs (AMD EPYC).", "rev-vdW-DF2 single point on a slab in our DFT code, with a search for lower electronic states, 2 runs (96 atoms): 88 to 674 s each on 16 vCPUs (AMD EPYC, Intel Xeon).", "r²SCAN+rVV10 single point on a slab in our DFT code, with a search for lower electronic states, 2 runs (96 to 116 atoms): 252 to 280 s each on 16 vCPUs (AMD EPYC).", "optB88-vdW single point on a slab in our DFT code, with a search for lower electronic states, 2 runs (96 to 116 atoms): 127 s each on 16 vCPUs (AMD EPYC, Intel Xeon).", "RPBE single point on a slab in our DFT code, with a search for lower electronic states, 2 runs (96 to 116 atoms): 103 to 220 s each on 16 vCPUs (AMD EPYC, Intel Xeon).", "searches for saddles and their ends with a learned potential, and not DFT (116 atoms): 28 s on one shared H100.", "a run of our DFT code that needed more memory (116 atoms): 951 s on 16 vCPUs (Intel Xeon).", "rev-vdW-DF2 single point on a slab in our DFT code, with a search for lower electronic states (116 atoms): 436 s on 32 vCPUs (AMD EPYC).", "rev-vdW-DF2 force constants of an adsorbate by finite differences in our DFT code, 4 runs (116 atoms): 933 to 1,570 s each on 16 vCPUs (AMD EPYC)."]}